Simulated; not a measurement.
{"formula": "Zn4O(AsO4)2", "space_group": "P2_1/c", "property": "point defect", "of": {"defect": "Zn on As's site", "site": ["As", "4e", 0.3431, 0.5048, 0.7348]}, "method": {"name": "r²SCAN supercell at one k-point, searched from several starting structures in PBEsol, corrected for its size, and set against HSE06's band edges", "program": "VASP 6.6.1, with our DFT code for the band edges and the permittivity, and pydefect 0.10.1 for the correction"}, "notes": ["The remaining notes are on the crystal's structure and ground state.", "The gap of an oxide of Zn, Cd, In or tetravalent Sn in r²SCAN is often half the real one."], "caution": "Some of these results are doubtful; see the notes after them.", "values": {"host_band_gap_eV": 3.8, "stable_charges": null, "transition_levels": [{"charges": "+2/+1", "above_valence_band_eV": 0.37, "below_conduction_band_eV": 3.43}, {"charges": "+1/0", "above_valence_band_eV": 0.6, "below_conduction_band_eV": 3.2}, {"charges": "0/-1", "above_valence_band_eV": null, "below_conduction_band_eV": null}, {"charges": "-1/-2", "above_valence_band_eV": null, "below_conduction_band_eV": null}, {"charges": "-2/-3", "above_valence_band_eV": 2.15, "below_conduction_band_eV": 1.65}], "formation_energy_with_fermi_level_at_valence_band_top_eV": {"+2": 4.34, "+1": 4.71, "0": 5.31, "-1": null, "-2": 8.24, "-3": 10.38}, "formation_energy_with_fermi_level_in_mid_gap_eV": null, "growth_for_these_energies": {"favours_the_defect": "most", "chemical_potentials_from_elements_at_0_K_eV": {"Zn": -2.18, "As": -2.28}, "in_equilibrium_with": ["O₂ gas at 1000 K and 1 bar", "solid Zn₇O₂(AsO₆)(AsO₄) (structure by analogy)", "solid Zn₃(AsO₄)₂ from the Materials Project"]}, "opposite_growth": {"chemical_potentials_from_elements_at_0_K_eV": {"Zn": -1.67, "As": -1.02}, "in_equilibrium_with": ["solid Zn₇O₂(AsO₆)(AsO₄) (structure by analogy)", "solid Zn₃(AsO₄)₂ from the Materials Project", "solid Zn₃As₂O₆ from the Materials Project"], "adds_to_formation_energy_eV": 0.75}, "unpaired_electrons": {"+2": 1, "+1": 0, "0": 1, "-1": 0, "-2": 1, "-3": 0}}, "structure": {"cell": {"a": 9.798, "b": 8.184, "c": 10.41, "beta": 120.9}, "sites": [["Zn", "4e", 0.0162, 0.1927, 0.0059], ["Zn", "4e", 0.295, 0.7428, 0.9578], ["Zn", "4e", 0.3457, 0.1816, 0.5226], ["Zn", "4e", 0.3986, 0.0207, 0.8453], ["As", "4e", 0.0013, 0.5166, 0.2146], ["As", "4e", 0.3431, 0.5048, 0.7348], ["O", "4e", 0.022, 0.0001, 0.1363], ["O", "4e", 0.055, 0.6572, 0.8867], ["O", "4e", 0.1053, 0.1709, 0.4043], ["O", "4e", 0.1931, 0.5725, 0.2838], ["O", "4e", 0.2604, 0.6631, 0.6154], ["O", "4e", 0.278, 0.1799, 0.1547], ["O", "4e", 0.3246, 0.5244, 0.8869], ["O", "4e", 0.4545, 0.0147, 0.6927], ["O", "4e", 0.4947, 0.1742, 0.0087]], "relaxed_in": "r²SCAN", "starting_structure": "a measured one from the Crystallography Open Database"}, "ground_state": {"method": "r²SCAN", "program": "our DFT code", "energy_above_hull_meV_per_atom": 0, "magnetic_order": "none"}, "notes_on_the_results": {"notes": ["Charges from +3 to −3 were calculated, in a supercell of 120 atoms whose images lie 10.4 Å apart. There, at one mean-value k-point, away from Γ, VASP relaxed 27 defect structures with PBEsol, and then, with r²SCAN, the best at each charge that the defect held. A relaxation stops, often at its first step in the second functional, once it is predicted to gain under 4 meV more in the first or 8 meV in the second, and that gain is counted. One that runs out of steps may have up to 50 meV left. The size correction (after Kumagai and Oba) uses a static permittivity of 8.8 to 14.5 by axis. Of two sites it is on the one that is lowest at a charge of −3, by 1.05 eV in PBEsol. Its other charges were started only there, and on another site its levels may differ.", "Aligned by the mean electrostatic potential, HSE06's valence-band top lies 0.90 eV below r²SCAN's, and its conduction-band bottom 0.44 eV above r²SCAN's, whose gap is 2.46 eV with the supercell's settings. Unless it is said below, a deep level stays put while those edges move, so its depth changes by that edge's shift.", "At a charge of +2 the hole has a wide orbital made of the band's own states, so that hole's energy is counted from the valence-band top, and moves with it from r²SCAN to HSE06.", "At a charge of −3, it has 4 O at 1.89 to 1.99 Å, where As had 4 O at 1.68 to 1.72 Å. At a charge of −2, with one unpaired electron and 48% of the atoms' spin on one O, it has 4 O at 1.88 to 1.97 Å, where As had 4 O at 1.68 to 1.72 Å. At a charge of 0, with one unpaired electron and 88% of the atoms' spin on two O, it has 3 O at 1.78 to 1.96 Å, where As had 4 O at 1.68 to 1.72 Å (of which 1 O is now 2.64 Å away), and lies 0.5 Å off the site, and one O atom has moved 1.4 Å off its site, and two O have formed a bond of 1.36 Å. At a charge of +1, it has 3 O at 1.77 to 1.95 Å, where As had 4 O at 1.68 to 1.72 Å (of which 1 O is now 2.67 Å away), and lies 0.5 Å off the site, and one O atom has moved 1.5 Å off its site, and two O have formed a bond of 1.34 Å. At a charge of +2, with one unpaired electron and 54% of the atoms' spin on two O, it has 3 O at 1.77 to 2.10 Å, where As had 4 O at 1.68 to 1.72 Å (of which 1 O is now 2.83 Å away), and lies 0.7 Å off the site, and one O atom has moved 1.5 Å off its site, and two O have formed a bond of 1.26 Å.", "The following capture's numbers are only for information, and aren't settled, since the energy of one of its two charges isn't. At a charge of 0 the defect can capture an electron from the conduction-band bottom, which frees 2.02 eV. The atoms then move, by 12.1 amu^½ Å in mass-weighted distance, and give 1.81 eV to phonons, so the emission peaks at 0.22 eV. Of that relaxation, 0.32 eV is the correction for the cell's size, mostly for the ions' polarisation beyond it. The motion and its forces are only those within the cell. By the forces that set off that motion, the phonons' mean energy is 66 meV, and so the Huang–Rhys factor is 27. That makes the band 0.81 eV wide at half its height in the cold, and 0.88 eV at 300 K. The two states' parabolas cross 0.01 eV up, which is the classical barrier to capture without light. Any error in HSE06's gap passes into these energies. This capture is at the level (0/−1), 1.78 eV above the valence-band top and 2.02 eV below the conduction-band bottom. That isn't among the levels above, since the state at a charge of −1 misses being stable by 0.32 eV where it comes nearest. In that state, it has 4 O at 1.86 to 1.98 Å, where As had 4 O at 1.68 to 1.72 Å.", "The closed shell at a charge of −1 came out unstable beside a stable open one, from whose structure it wasn't started. So a lower form or spin of it may have been missed, and its energy and levels aren't settled. That charge may be the lowest in mid-gap, so the energy there isn't settled.", "These numbers aren't settled, and are only for information. The charges that came out stable are +2, +1, 0, −2 and −3. With the Fermi level at the valence-band top, the formation energy came out at 7.09 eV at a charge of −1. Counted from the valence-band top, the runs put the level (0/−2) at 1.46 eV. In mid-gap the formation energy came out at 4.44 eV.", "With the Fermi level at the valence-band top, the formation energy is 5.65 eV at a charge of +3. By these runs that charge is never stable, and in a larger cell the defect may not keep it.", "O₂ is taken as no richer than at 1000 K and 1 bar, and all else is at 0 K. With the Fermi level less than 0.34 eV below the conduction-band bottom its energy is below zero, so it would form until it had pushed the Fermi level back.", "The level (+1/0) lies inside r²SCAN's own valence band, and would leave the gap if it moved with that edge to HSE06's. By this method, the last hole at a charge of +2 and +1 is bound hardly more deeply, if at all, than one that traps itself in the perfect crystal, which gains 0.85 eV with its self-interaction avoided. So it may belong or pass to the host, and those charges may not be stable. The charge +1 is stable by only 0.11 eV, which is within this method's error, so it may not be stable at all. This Zn has no valence electron left to give once the defect's charge is −3, so at +1 the further holes are on the host's atoms. Only the nearest neighbours are listed, so longer bonds may be left out. HSE06 often makes so wide a gap too narrow, by a few tenths of an eV or, in the widest, by over 2 eV, so levels may lie further from one edge or both than is given, and one just inside the true gap may be missed. The edges' error also passes into the formation energies of charged states, and of those with a shallow or localised carrier.", "Another form of this crystal is 1 meV per atom lower, so this one may be unstable to a distortion that this supercell can't hold."], "on_the_method": {"known_error": "This sort of defect wasn't checked systematically, but donors' levels deeper than 0.1 eV were 0.4 eV from measured ones on average, and anion vacancies' 0.6 eV; formation energies were 0.5 eV off for Schottky and Frenkel pairs, nearly all in halides, and a like calculation of neutral oxygen vacancies was 0.8 eV off."}}, "run_times": {"this_property": ["Our DFT code, r²SCAN single point (60 atoms, 16 k-points): 12 s on 16 vCPUs (AMD EPYC).", "Our DFT code, HSE06 single point with band energies (60 atoms, 20 k-points, bands at 1 k-point): 49 min on 32 vCPUs (AMD EPYC).", "Our DFT code, r²SCAN single point with band energies (60 atoms, 36 k-points, bands at 4 k-points): 19 s on 16 vCPUs (AMD EPYC).", "Our DFT code, r²SCAN DFPT Γ-point phonons, permittivity and Born charges with their ground state (60 atoms, 24 k-points, further k-points of its own for the field's response): 12 min on 16 vCPUs (AMD EPYC).", "pydefect, finite-size charge corrections, 30 runs: 2 to 3 s each on 4 vCPUs (AMD EPYC), summing to 78 s.", "Its runs, timed or not, include those on the perfect crystal, and any on an element, but not those behind its hull of competing phases."]}}